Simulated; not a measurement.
{"material": "amorphous Al₀.₇Ga₀.₃O₁.₀₉N₀.₂₇ on InAs", "family": "amorphous insulators on silicon, germanium and other cubic channels", "design": {"channel": "InAs", "host": "Al", "guest": "Ga", "share": 0.3, "nitrogen": 0.2}, "what": "one periodic stack of amorphous Al₀.₇Ga₀.₃O₁.₀₉N₀.₂₇ and InAs(001), with two interfaces", "formula": "Al56Ga24In48As40N24O96", "method": "A stack is periodic, with two abrupt interfaces on InAs(001), and has no native oxide, interlayer, hydrogen or fixed charge. Both of the channel's faces end in In. The insulator has just enough extra anions to take the electrons of the faces' cut bonds. The insulator was melted and quenched between the faces by the learned potential PET-MAD, with every mass set to 25 u, under restraints that keep the channel whole, its back bonds free of anions, the anions apart and the film unpolarised. Then r²SCAN relaxed it for up to about eight steps at one k-point, with the channel's inner planes held, and lined up the two sides by the potentials at their atoms. The insulator's edges are medians over 6 cells of the glass alone, which PET-MAD quenched and r²SCAN relaxed. They are from PBE0 with 1/ε∞ of exact exchange, in one snapshot of PET-MAD's zero-point and 300 K vibrations. The channel's edges are HSE06's at r²SCAN's lattice, with the valence edge raised as spin–orbit coupling raises r²SCAN's. The code is our DFT code, but for the channel's lattice and spin–orbit shift and the glass's ε∞, which are VASP's.", "check_against_measurements": {"summary": "This method failed its check, against internal photoemission from one group on 12 channels and photoemission from seven groups on silicon. Between channels, a change in the insulator's conduction edge over the channel's valence edge was 0.68 eV off (root mean square), where 0.5 was allowed and predicting no change gives 0.70. A change of insulator was 0.69 eV off for electrons, against 0.64, and 0.87 for holes, against 0.92. Without silica, both were about twice as far off as predicting no change. Against internal photoemission, the conduction edges of insulators other than silica lay 0.5 eV too low on silicon, on average, and 0.5 eV too high on germanium. Barriers for holes were 0.7 eV too high on average, and Al₂O₃'s and HfO₂'s on silicon 0.9 to 2.3 eV too high. Nine of the alloy channels weren't compared, SiGe among them. The channel's gap, which the barrier for electrons subtracts, is unchecked, as are the density, the permittivity and the bonds.", "properties": {}}, "caveats": ["The potential feels no long-range field, and it sets where the ions near the interface end up, and so the interface's dipole. Melting eight pairs again in r²SCAN moved their mean barriers by up to 0.7 eV, and the standard errors leave that out.", "A stack has a gap if r²SCAN gives it over 0.3 eV at its one k-point. The others are averaged in, and the mean is unsound if they are the majority.", "By our own rule, a cell is partly crystallised if its cations' strongest Bragg peak is over half a perfect crystal's. Glassy ones have 0.15 to 0.4 of it, and some lie between.", "The hybrid's gaps of these glasses can miss those of real films by about 2 eV either way. Silica's is 9.9 eV against a measured 8.9 (Afanas'ev and Stesmans, 2000)."], "against_photoemission": "This very pair wasn't compared. In the check's Al₂O₃ on InAs, the insulator's conduction edge over the channel's valence edge is 0.26 eV above one group's measured value, and the barrier for holes is 0.80 eV above what follows from that group's gap of the insulator. Nitrogen moves the valence edge, and this design may miss by another amount.", "this_stack": {"electron_barrier_ev": 2.007, "hole_barrier_ev": 2.682, "r2scan_gap_at_one_k_point_ev": 1.106}, "mean_of_all_stacks": {"electron_barrier_ev": 2.385, "hole_barrier_ev": 2.309, "percent_with_a_gap": 100.0}, "partly_crystallised": false, "strongest_bragg_peak_of_the_cations": 0.136, "mean_atom_of_the_channel_faces": {"bonds_to_insulator_anions": 2.188, "bonds_to_insulator_cations": 0.625, "bonds_along_the_face": 0.0, "share_with_under_four_bonds": 0.062}, "largest_force_left_ev_angstrom": 0.188, "quench_ps": 13.8, "structure_from_learned_potential": {"lattice_angstrom": [[12.219, 0.0, 0.0], [0.0, 12.219, 0.0], [0.0, 0.0, 34.365]], "sites_fractional": [["In", 0.0132, 0.0105, 0.446], ["In", 0.23, 0.2738, 0.4434], ["In", 0.9932, 0.5526, 0.4326], ["In", 0.2286, 0.7048, 0.4451], ["In", 0.4826, 0.0239, 0.4348], ["In", 0.8115, 0.3161, 0.4498], ["In", 0.5333, 0.5261, 0.4518], ["In", 0.7967, 0.8068, 0.4455], ["As", 0.112, 0.3939, 0.3958], ["As", 0.3676, 0.1602, 0.3968], ["As", 0.1376, 0.8743, 0.4038], ["As", 0.3798, 0.6139, 0.4018], ["As", 0.6404, 0.3878, 0.4039], ["As", 0.8819, 0.1387, 0.4041], ["As", 0.6271, 0.8871, 0.4039], ["As", 0.8639, 0.6639, 0.3911], ["In", 0.0013, 0.2504, 0.3548], ["In", 0.2534, 0.0051, 0.3565], ["In", 0.0158, 0.7671, 0.3527], ["In", 0.2538, 0.5018, 0.3543], ["In", 0.5162, 0.2672, 0.3555], ["In", 0.7566, 0.0107, 0.3573], ["In", 0.5006, 0.7503, 0.3579], ["In", 0.7509, 0.5056, 0.3543], ["As", 0.125, 0.125, 0.3111], ["As", 0.375, 0.375, 0.3111], ["As", 0.125, 0.625, 0.3111], ["As", 0.375, 0.875, 0.3111], ["As", 0.625, 0.125, 0.3111], ["As", 0.875, 0.375, 0.3111], ["As", 0.625, 0.625, 0.3111], ["As", 0.875, 0.875, 0.3111], ["In", 0.0, 0.0, 0.2667], ["In", 0.25, 0.25, 0.2667], ["In", 0.0, 0.5, 0.2667], ["In", 0.25, 0.75, 0.2667], ["In", 0.5, 0.0, 0.2667], ["In", 0.75, 0.25, 0.2667], ["In", 0.5, 0.5, 0.2667], ["In", 0.75, 0.75, 0.2667], ["As", 0.125, 0.375, 0.2222], ["As", 0.375, 0.125, 0.2222], ["As", 0.125, 0.875, 0.2222], ["As", 0.375, 0.625, 0.2222], ["As", 0.625, 0.375, 0.2222], ["As", 0.875, 0.125, 0.2222], ["As", 0.625, 0.875, 0.2222], ["As", 0.875, 0.625, 0.2222], ["In", 0.0, 0.25, 0.1778], ["In", 0.25, 0.0, 0.1778], ["In", 0.0, 0.75, 0.1778], ["In", 0.25, 0.5, 0.1778], ["In", 0.5, 0.25, 0.1778], ["In", 0.75, 0.0, 0.1778], ["In", 0.5, 0.75, 0.1778], ["In", 0.75, 0.5, 0.1778], ["As", 0.125, 0.125, 0.1333], ["As", 0.375, 0.375, 0.1333], ["As", 0.125, 0.625, 0.1333], ["As", 0.375, 0.875, 0.1333], ["As", 0.625, 0.125, 0.1333], ["As", 0.875, 0.375, 0.1333], ["As", 0.625, 0.625, 0.1333], ["As", 0.875, 0.875, 0.1333], ["In", 0.0111, 0.9934, 0.0878], ["In", 0.2581, 0.2385, 0.0887], ["In", 0.9983, 0.503, 0.0883], ["In", 0.2556, 0.7441, 0.089], ["In", 0.5064, 0.9983, 0.0884], ["In", 0.7469, 0.2505, 0.0866], ["In", 0.5214, 0.4818, 0.0885], ["In", 0.7637, 0.7346, 0.0881], ["As", 0.1346, 0.3744, 0.0495], ["As", 0.3786, 0.1074, 0.0386], ["As", 0.1344, 0.8603, 0.0414], ["As", 0.3984, 0.6187, 0.0491], ["As", 0.6186, 0.3544, 0.0348], ["As", 0.8882, 0.1311, 0.0466], ["As", 0.6384, 0.87, 0.0456], ["As", 0.8851, 0.6198, 0.0367], ["In", 0.0232, 0.2537, 0.0019], ["In", 0.2873, 0.948, 0.9956], ["In", 0.0087, 0.7562, 0.9871], ["In", 0.294, 0.4686, 0.0113], ["In", 0.4353, 0.2374, 0.9801], ["In", 0.8086, 0.9589, 0.0126], ["In", 0.5077, 0.7515, 0.0025], ["In", 0.7782, 0.4584, 0.9958], ["O", 0.8039, 0.3142, 0.7073], ["Al", 0.6638, 0.4126, 0.9093], ["O", 0.3862, 0.924, 0.8075], ["O", 0.7187, 0.7408, 0.7646], ["O", 0.4993, 0.8169, 0.7382], ["Al", 0.6251, 0.1203, 0.8212], ["O", 0.3832, 0.9342, 0.4771], ["Al", 0.1239, 0.1268, 0.5112], ["Ga", 0.8938, 0.8947, 0.5972], ["Al", 0.0536, 0.071, 0.8538], ["Al", 0.8961, 0.7688, 0.5189], ["O", 0.1009, 0.7274, 0.8088], ["O", 0.7143, 0.2345, 0.4858], ["Al", 0.9692, 0.6829, 0.8256], ["Ga", 0.0551, 0.8655, 0.7912], ["O", 0.2409, 0.5577, 0.9613], ["Al", 0.7914, 0.6675, 0.7286], ["O", 0.378, 0.0733, 0.6766], ["O", 0.554, 0.0629, 0.4936], ["O", 0.0214, 0.539, 0.6025], ["O", 0.0464, 0.3948, 0.5468], ["Al", 0.8079, 0.0406, 0.8721], ["O", 0.5024, 0.5059, 0.84], ["Al", 0.2989, 0.1289, 0.7175], ["O", 0.9205, 0.3699, 0.8874], ["N", 0.9305, 0.9076, 0.977], ["N", 0.3766, 0.818, 0.9664], ["O", 0.1105, 0.191, 0.8785], ["Al", 0.8915, 0.4184, 0.7211], ["Al", 0.0558, 0.6733, 0.9048], ["O", 0.1244, 0.5504, 0.6769], ["O", 0.4599, 0.4614, 0.5108], ["O", 0.8966, 0.3283, 0.8032], ["N", 0.1124, 0.5962, 0.4773], ["Al", 0.6422, 0.8373, 0.7244], ["O", 0.3792, 0.246, 0.7256], ["Al", 0.6589, 0.8745, 0.6398], ["Al", 0.8262, 0.8141, 0.878], ["Al", 0.4674, 0.8524, 0.5867], ["Ga", 0.2798, 0.704, 0.8609], ["O", 0.5469, 0.2001, 0.6682], ["N", 0.317, 0.3478, 0.968], ["Ga", 0.0762, 0.3393, 0.8731], ["Al", 0.6934, 0.9047, 0.5546], ["O", 0.8692, 0.1205, 0.9176], ["N", 0.7722, 0.5033, 0.9352], ["N", 0.5445, 0.2432, 0.809], ["O", 0.7429, 0.1354, 0.7866], ["Al", 0.0389, 0.6046, 0.7157], ["N", 0.5736, 0.3472, 0.7199], ["O", 0.2409, 0.8528, 0.8636], ["Al", 0.5969, 0.4684, 0.5314], ["O", 0.3921, 0.8461, 0.6281], ["Al", 0.2695, 0.9717, 0.8321], ["O", 0.4362, 0.7195, 0.5641], ["Ga", 0.0799, 0.4405, 0.4946], ["O", 0.9835, 0.1123, 0.7576], ["O", 0.3061, 0.8953, 0.7047], ["O", 0.5488, 0.0941, 0.7389], ["Al", 0.1486, 0.6756, 0.5245], ["Al", 0.5385, 0.7021, 0.5257], ["Al", 0.0601, 0.4629, 0.6439], ["O", 0.4714, 0.9124, 0.8895], ["N", 0.9463, 0.1724, 0.6661], ["O", 0.7015, 0.2759, 0.9315], ["Al", 0.123, 0.0338, 0.579], ["Ga", 0.4649, 0.6709, 0.7243], ["N", 0.7223, 0.7492, 0.6879], ["Al", 0.2485, 0.6278, 0.6686], ["Al", 0.3694, 0.9051, 0.7557], ["Ga", 0.5612, 0.3674, 0.8389], ["Al", 0.1487, 0.1112, 0.9221], ["O", 0.5137, 0.6738, 0.4781], ["O", 0.9167, 0.7954, 0.7928], ["Al", 0.6027, 0.1969, 0.9053], ["Ga", 0.8484, 0.4305, 0.8427], ["Ga", 0.3206, 0.9454, 0.6554], ["N", 0.7562, 0.0295, 0.5369], ["O", 0.2245, 0.784, 0.502], ["O", 0.946, 0.4232, 0.6708], ["O", 0.4913, 0.1268, 0.9277], ["O", 0.8266, 0.6756, 0.4877], ["Al", 0.3114, 0.6576, 0.5798], ["O", 0.1392, 0.6798, 0.7371], ["N", 0.2156, 0.3591, 0.4973], ["O", 0.628, 0.6095, 0.5484], ["Al", 0.146, 0.8211, 0.6218], ["Al", 0.4574, 0.3054, 0.6858], ["O", 0.1538, 0.1379, 0.7159], ["O", 0.5837, 0.737, 0.9463], ["Al", 0.9447, 0.4628, 0.9324], ["O", 0.727, 0.1157, 0.6984], ["O", 0.8376, 0.5402, 0.552], ["N", 0.9117, 0.3532, 0.97], ["O", 0.51, 0.7464, 0.829], ["O", 0.1646, 0.125, 0.4629], ["Al", 0.0165, 0.192, 0.714], ["O", 0.2888, 0.0394, 0.7573], ["Ga", 0.233, 0.4943, 0.8436], ["O", 0.2709, 0.027, 0.9365], ["O", 0.8384, 0.9331, 0.9055], ["O", 0.6294, 0.3652, 0.5626], ["Al", 0.2831, 0.9092, 0.5152], ["O", 0.567, 0.5223, 0.9174], ["Al", 0.8703, 0.3026, 0.6539], ["O", 0.7307, 0.7162, 0.8846], ["Al", 0.6781, 0.1218, 0.509], ["O", 0.182, 0.0007, 0.5318], ["O", 0.3808, 0.3746, 0.6537], ["O", 0.0944, 0.9058, 0.7393], ["Al", 0.4897, 0.9472, 0.5118], ["Al", 0.9362, 0.4531, 0.5729], ["O", 0.0704, 0.1369, 0.9626], ["Al", 0.2427, 0.4336, 0.9313], ["N", 0.8061, 0.9305, 0.6418], ["Ga", 0.6822, 0.6307, 0.9231], ["O", 0.5955, 0.9272, 0.5944], ["O", 0.8714, 0.359, 0.6022], ["N", 0.3129, 0.4418, 0.8853], ["Ga", 0.8517, 0.2601, 0.9326], ["O", 0.5197, 0.5806, 0.7644], ["Al", 0.9431, 0.9992, 0.9351], ["O", 0.5899, 0.9848, 0.8159], ["O", 0.1003, 0.4066, 0.9208], ["Ga", 0.7124, 0.3881, 0.6039], ["O", 0.9238, 0.6871, 0.7049], ["Ga", 0.4352, 0.5294, 0.8919], ["Al", 0.468, 0.7927, 0.9206], ["O", 0.9843, 0.1058, 0.5012], ["Al", 0.5265, 0.069, 0.6871], ["O", 0.6821, 0.1217, 0.8697], ["Ga", 0.8417, 0.0645, 0.6656], ["Al", 0.7314, 0.6489, 0.5854], ["N", 0.1232, 0.9981, 0.812], ["Al", 0.3193, 0.4453, 0.5242], ["O", 0.1361, 0.178, 0.5623], ["N", 0.063, 0.9963, 0.9005], ["O", 0.9591, 0.7464, 0.8725], ["O", 0.3151, 0.0704, 0.8643], ["Al", 0.8983, 0.009, 0.5232], ["N", 0.8053, 0.8037, 0.561], ["N", 0.3092, 0.6136, 0.8144], ["N", 0.9984, 0.8073, 0.6253], ["Al", 0.2962, 0.4223, 0.6195], ["O", 0.841, 0.6659, 0.6216], ["O", 0.7257, 0.2869, 0.6424], ["Al", 0.5024, 0.8869, 0.8356], ["Ga", 0.28, 0.6976, 0.9475], ["Ga", 0.8885, 0.1769, 0.7941], ["O", 0.2613, 0.5788, 0.5394], ["O", 0.1541, 0.3719, 0.6209], ["N", 0.9196, 0.4423, 0.4752], ["O", 0.1979, 0.7464, 0.5813], ["O", 0.2754, 0.7996, 0.7642], ["Ga", 0.8697, 0.773, 0.6617], ["O", 0.555, 0.5842, 0.6915], ["O", 0.1894, 0.7619, 0.6659], ["Ga", 0.9743, 0.6798, 0.5954], ["Ga", 0.0294, 0.399, 0.7838], ["Al", 0.8133, 0.5349, 0.5004], ["O", 0.983, 0.992, 0.5688], ["Ga", 0.1613, 0.8868, 0.908], ["O", 0.7882, 0.9074, 0.8382], ["Al", 0.394, 0.0365, 0.9043], ["Ga", 0.6121, 0.4912, 0.7315], ["O", 0.9127, 0.5545, 0.8255], ["O", 0.1508, 0.6194, 0.8719], ["O", 0.188, 0.9638, 0.6189], ["Ga", 0.509, 0.2453, 0.7579], ["O", 0.5897, 0.9374, 0.6805], ["O", 0.0113, 0.7049, 0.5424], ["O", 0.5475, 0.3213, 0.8899], ["O", 0.9151, 0.1003, 0.8405], ["Ga", 0.6532, 0.6364, 0.6566], ["O", 0.6861, 0.5314, 0.6193], ["O", 0.7322, 0.9334, 0.7493], ["O", 0.298, 0.377, 0.5702], ["N", 0.1375, 0.7646, 0.938], ["O", 0.6825, 0.4812, 0.4893], ["O", 0.3949, 0.9316, 0.5502], ["Al", 0.6926, 0.0686, 0.7452], ["Al", 0.7793, 0.8516, 0.791], ["Al", 0.1957, 0.8095, 0.7186], ["O", 0.9845, 0.5996, 0.9389], ["O", 0.7076, 0.4115, 0.857], ["N", 0.9113, 0.8915, 0.4851], ["Al", 0.1579, 0.3224, 0.5691], ["Al", 0.2153, 0.6825, 0.7815], ["N", 0.1232, 0.3997, 0.8253], ["O", 0.0097, 0.3219, 0.736], ["O", 0.9789, 0.5136, 0.7486], ["O", 0.3341, 0.635, 0.7072], ["O", 0.586, 0.8443, 0.5242], ["Al", 0.6768, 0.26, 0.6899], ["N", 0.3802, 0.6801, 0.9018], ["Al", 0.1318, 0.0418, 0.7578], ["O", 0.6327, 0.7397, 0.6167], ["O", 0.7644, 0.5244, 0.729], ["O", 0.2971, 0.572, 0.6225], ["Al", 0.4691, 0.6199, 0.8115]]}, "structure_after_r2scan": {"lattice_angstrom": [[12.219, 0.0, 0.0], [0.0, 12.219, 0.0], [0.0, 0.0, 34.365]], "sites_fractional": [["In", 0.9963, 0.0033, 0.4481], ["In", 0.2114, 0.2693, 0.4468], ["In", 0.9756, 0.5494, 0.4339], ["In", 0.2137, 0.697, 0.4483], ["In", 0.4649, 0.0199, 0.4371], ["In", 0.7947, 0.3082, 0.4502], ["In", 0.5108, 0.5236, 0.4526], ["In", 0.7801, 0.8023, 0.446], ["As", 0.1018, 0.3927, 0.3974], ["As", 0.3562, 0.161, 0.3989], ["As", 0.1296, 0.8718, 0.4064], ["As", 0.3661, 0.6138, 0.4023], ["As", 0.6293, 0.388, 0.4047], ["As", 0.873, 0.1359, 0.4046], ["As", 0.6137, 0.8869, 0.4049], ["As", 0.8544, 0.6654, 0.3907], ["In", 0.9966, 0.246, 0.3554], ["In", 0.2481, 0.001, 0.3577], ["In", 0.0132, 0.7646, 0.3538], ["In", 0.2472, 0.4962, 0.3546], ["In", 0.5109, 0.2621, 0.3565], ["In", 0.7508, 0.0065, 0.3579], ["In", 0.495, 0.7464, 0.3582], ["In", 0.7459, 0.5008, 0.355], ["As", 0.125, 0.125, 0.3111], ["As", 0.375, 0.375, 0.3111], ["As", 0.125, 0.625, 0.3111], ["As", 0.375, 0.875, 0.3111], ["As", 0.625, 0.125, 0.3111], ["As", 0.875, 0.375, 0.3111], ["As", 0.625, 0.625, 0.3111], ["As", 0.875, 0.875, 0.3111], ["In", 0.0, 0.0, 0.2667], ["In", 0.25, 0.25, 0.2667], ["In", 0.0, 0.5, 0.2667], ["In", 0.25, 0.75, 0.2667], ["In", 0.5, 0.0, 0.2667], ["In", 0.75, 0.25, 0.2667], ["In", 0.5, 0.5, 0.2667], ["In", 0.75, 0.75, 0.2667], ["As", 0.125, 0.375, 0.2222], ["As", 0.375, 0.125, 0.2222], ["As", 0.125, 0.875, 0.2222], ["As", 0.375, 0.625, 0.2222], ["As", 0.625, 0.375, 0.2222], ["As", 0.875, 0.125, 0.2222], ["As", 0.625, 0.875, 0.2222], ["As", 0.875, 0.625, 0.2222], ["In", 0.0, 0.25, 0.1778], ["In", 0.25, 0.0, 0.1778], ["In", 0.0, 0.75, 0.1778], ["In", 0.25, 0.5, 0.1778], ["In", 0.5, 0.25, 0.1778], ["In", 0.75, 0.0, 0.1778], ["In", 0.5, 0.75, 0.1778], ["In", 0.75, 0.5, 0.1778], ["As", 0.125, 0.125, 0.1333], ["As", 0.375, 0.375, 0.1333], ["As", 0.125, 0.625, 0.1333], ["As", 0.375, 0.875, 0.1333], ["As", 0.625, 0.125, 0.1333], ["As", 0.875, 0.375, 0.1333], ["As", 0.625, 0.625, 0.1333], ["As", 0.875, 0.875, 0.1333], ["In", 0.0055, 0.9989, 0.087], ["In", 0.2545, 0.2363, 0.0868], ["In", 0.9976, 0.5008, 0.0873], ["In", 0.2542, 0.7435, 0.0896], ["In", 0.507, 0.9964, 0.0879], ["In", 0.7559, 0.2455, 0.0865], ["In", 0.5253, 0.4769, 0.0903], ["In", 0.7582, 0.7376, 0.0877], ["As", 0.1273, 0.3691, 0.0462], ["As", 0.3634, 0.0937, 0.0377], ["As", 0.1171, 0.8494, 0.0444], ["As", 0.3954, 0.6125, 0.0523], ["As", 0.6085, 0.3375, 0.0408], ["As", 0.9005, 0.1408, 0.0416], ["As", 0.63, 0.8678, 0.0437], ["As", 0.8728, 0.6127, 0.0373], ["In", 0.0515, 0.2863, 0.9804], ["In", 0.2693, 0.925, 0.9989], ["In", 0.9888, 0.7512, 0.9904], ["In", 0.2904, 0.4697, 0.0119], ["In", 0.3422, 0.2023, 0.9726], ["In", 0.8012, 0.9694, 0.016], ["In", 0.4936, 0.7416, 0.0039], ["In", 0.7542, 0.45, 0.0026], ["O", 0.7676, 0.3064, 0.7067], ["Al", 0.6247, 0.3905, 0.9136], ["O", 0.3459, 0.9185, 0.811], ["O", 0.681, 0.7253, 0.7643], ["O", 0.4624, 0.8072, 0.7403], ["Al", 0.586, 0.1098, 0.8229], ["O", 0.3609, 0.9316, 0.479], ["Al", 0.1022, 0.1215, 0.5132], ["Ga", 0.866, 0.8879, 0.5986], ["Al", 0.0083, 0.0552, 0.855], ["Al", 0.8706, 0.7627, 0.5202], ["O", 0.0655, 0.712, 0.8098], ["O", 0.7026, 0.2254, 0.4879], ["Al", 0.9336, 0.668, 0.8254], ["Ga", 0.0197, 0.8499, 0.7914], ["O", 0.2128, 0.5461, 0.963], ["Al", 0.7541, 0.6559, 0.7277], ["O", 0.342, 0.0637, 0.6791], ["O", 0.5323, 0.0588, 0.4964], ["O", 0.9875, 0.5302, 0.6042], ["O", 0.0172, 0.3873, 0.5484], ["Al", 0.7601, 0.0103, 0.8687], ["O", 0.4734, 0.4948, 0.8407], ["Al", 0.2619, 0.1195, 0.7195], ["O", 0.8954, 0.377, 0.8867], ["N", 0.909, 0.8985, 0.9783], ["N", 0.3556, 0.7955, 0.9692], ["O", 0.0676, 0.1793, 0.8737], ["Al", 0.856, 0.409, 0.721], ["Al", 0.0223, 0.6576, 0.9059], ["O", 0.0909, 0.5417, 0.678], ["O", 0.4332, 0.454, 0.5114], ["O", 0.8602, 0.3135, 0.8061], ["N", 0.0923, 0.591, 0.4797], ["Al", 0.6044, 0.8265, 0.7249], ["O", 0.3438, 0.2353, 0.7278], ["Al", 0.6284, 0.8623, 0.6419], ["Al", 0.7903, 0.7903, 0.878], ["Al", 0.4406, 0.8464, 0.5888], ["Ga", 0.2455, 0.6905, 0.8618], ["O", 0.5119, 0.1879, 0.6699], ["N", 0.3242, 0.3632, 0.9664], ["Ga", 0.0428, 0.331, 0.8744], ["Al", 0.6679, 0.8977, 0.5564], ["O", 0.838, 0.1017, 0.9274], ["N", 0.7294, 0.4833, 0.9406], ["N", 0.5075, 0.2328, 0.811], ["O", 0.7045, 0.1224, 0.7887], ["Al", 0.003, 0.5952, 0.7162], ["N", 0.5397, 0.3343, 0.7212], ["O", 0.2031, 0.8378, 0.8661], ["Al", 0.5698, 0.4616, 0.5317], ["O", 0.3658, 0.8399, 0.6306], ["Al", 0.2246, 0.955, 0.8352], ["O", 0.4078, 0.7139, 0.5664], ["Ga", 0.0544, 0.4362, 0.4969], ["O", 0.9467, 0.1012, 0.76], ["O", 0.2715, 0.8856, 0.7068], ["O", 0.5132, 0.0829, 0.7405], ["Al", 0.1242, 0.6714, 0.5272], ["Al", 0.5089, 0.6966, 0.5278], ["Al", 0.0287, 0.4527, 0.6446], ["O", 0.4386, 0.8916, 0.8894], ["N", 0.9116, 0.1615, 0.6681], ["O", 0.6611, 0.2529, 0.9369], ["Al", 0.0967, 0.0271, 0.5805], ["Ga", 0.4298, 0.6608, 0.7256], ["N", 0.6845, 0.7401, 0.6879], ["Al", 0.2149, 0.6192, 0.6706], ["Al", 0.331, 0.8969, 0.758], ["Ga", 0.5286, 0.3547, 0.8416], ["Al", 0.1467, 0.0997, 0.9103], ["O", 0.4815, 0.6684, 0.4805], ["O", 0.8805, 0.7821, 0.7937], ["Al", 0.5628, 0.1763, 0.9086], ["Ga", 0.812, 0.4197, 0.8437], ["Ga", 0.2867, 0.935, 0.6573], ["N", 0.7336, 0.022, 0.5395], ["O", 0.2027, 0.7785, 0.5044], ["O", 0.9151, 0.411, 0.6716], ["O", 0.4462, 0.1041, 0.9271], ["O", 0.8023, 0.6702, 0.4885], ["Al", 0.2841, 0.651, 0.5823], ["O", 0.1017, 0.6719, 0.738], ["N", 0.1871, 0.3506, 0.502], ["O", 0.5976, 0.6018, 0.5497], ["Al", 0.1132, 0.8115, 0.6229], ["Al", 0.4223, 0.2931, 0.6876], ["O", 0.1169, 0.1292, 0.7185], ["O", 0.5587, 0.7219, 0.9467], ["Al", 0.8796, 0.4556, 0.9314], ["O", 0.6937, 0.1052, 0.7006], ["O", 0.8083, 0.5327, 0.5529], ["N", 0.8856, 0.3424, 0.9703], ["O", 0.4746, 0.7339, 0.8279], ["O", 0.148, 0.1202, 0.4656], ["Al", 0.9794, 0.1813, 0.7159], ["O", 0.2511, 0.0299, 0.7594], ["Ga", 0.2002, 0.4812, 0.8432], ["O", 0.2437, 0.974, 0.9379], ["O", 0.8056, 0.9138, 0.9037], ["O", 0.6007, 0.3565, 0.5624], ["Al", 0.2598, 0.9049, 0.5166], ["O", 0.5319, 0.5049, 0.9188], ["Al", 0.8366, 0.2913, 0.6546], ["O", 0.6998, 0.6885, 0.885], ["Al", 0.6581, 0.116, 0.5112], ["O", 0.1573, 0.9939, 0.5338], ["O", 0.3464, 0.3657, 0.6564], ["O", 0.0572, 0.8965, 0.7402], ["Al", 0.4656, 0.9435, 0.5142], ["Al", 0.9055, 0.4435, 0.5739], ["O", 0.1645, 0.1713, 0.9542], ["Al", 0.2246, 0.4233, 0.9314], ["N", 0.776, 0.9191, 0.6438], ["Ga", 0.6468, 0.6096, 0.9244], ["O", 0.5697, 0.9195, 0.5966], ["O", 0.8395, 0.3496, 0.6033], ["N", 0.284, 0.4279, 0.8836], ["Ga", 0.8076, 0.2319, 0.9467], ["O", 0.4845, 0.5671, 0.7645], ["Al", 0.9074, 0.9755, 0.9336], ["O", 0.5503, 0.9751, 0.8178], ["O", 0.0883, 0.3724, 0.9247], ["Ga", 0.6814, 0.3761, 0.6043], ["O", 0.8874, 0.6771, 0.7055], ["Ga", 0.4038, 0.5169, 0.8917], ["Al", 0.4394, 0.7729, 0.9219], ["O", 0.9634, 0.0991, 0.5028], ["Al", 0.4901, 0.0572, 0.6887], ["O", 0.6433, 0.1023, 0.8721], ["Ga", 0.8082, 0.0537, 0.6672], ["Al", 0.7004, 0.6383, 0.5863], ["N", 0.0831, 0.9829, 0.8139], ["Al", 0.2942, 0.4398, 0.5264], ["O", 0.112, 0.1713, 0.5642], ["N", 0.0356, 0.99, 0.9035], ["O", 0.9248, 0.7296, 0.8728], ["O", 0.257, 0.0553, 0.8729], ["Al", 0.8754, 0.0036, 0.5246], ["N", 0.779, 0.7953, 0.5625], ["N", 0.2756, 0.6019, 0.8148], ["N", 0.9664, 0.7962, 0.6266], ["Al", 0.2656, 0.4154, 0.6213], ["O", 0.8075, 0.6557, 0.6228], ["O", 0.6919, 0.2715, 0.6422], ["Al", 0.4658, 0.8725, 0.8355], ["Ga", 0.2503, 0.6845, 0.9484], ["Ga", 0.8501, 0.1639, 0.7961], ["O", 0.2359, 0.572, 0.542], ["O", 0.1247, 0.3654, 0.6213], ["N", 0.8975, 0.439, 0.4762], ["O", 0.1689, 0.7375, 0.583], ["O", 0.235, 0.7939, 0.7671], ["Ga", 0.836, 0.7635, 0.6621], ["O", 0.5175, 0.5744, 0.6918], ["O", 0.1574, 0.7537, 0.6673], ["Ga", 0.9401, 0.6704, 0.596], ["Ga", 0.9902, 0.3889, 0.7852], ["Al", 0.7884, 0.5295, 0.5007], ["O", 0.9573, 0.9847, 0.5709], ["Ga", 0.1326, 0.8759, 0.9134], ["O", 0.7413, 0.8824, 0.8387], ["Al", 0.3587, 0.0042, 0.9064], ["Ga", 0.5761, 0.4794, 0.7312], ["O", 0.8707, 0.543, 0.8235], ["O", 0.1195, 0.6045, 0.8739], ["O", 0.157, 0.9544, 0.6209], ["Ga", 0.4745, 0.2345, 0.7595], ["O", 0.5566, 0.9271, 0.6822], ["O", 0.9845, 0.6968, 0.5437], ["O", 0.5135, 0.3016, 0.8922], ["O", 0.8691, 0.0782, 0.8421], ["Ga", 0.6164, 0.6253, 0.6566], ["O", 0.6537, 0.5193, 0.6204], ["O", 0.6948, 0.9203, 0.7511], ["O", 0.2743, 0.3715, 0.5724], ["N", 0.1046, 0.7478, 0.9401], ["O", 0.6564, 0.4779, 0.4902], ["O", 0.3698, 0.9267, 0.5522], ["Al", 0.6564, 0.0559, 0.7466], ["Al", 0.7421, 0.8327, 0.7906], ["Al", 0.1599, 0.8006, 0.7199], ["O", 0.9459, 0.5788, 0.9366], ["O", 0.6747, 0.3939, 0.8616], ["N", 0.8905, 0.8857, 0.4871], ["Al", 0.134, 0.3169, 0.5681], ["Al", 0.181, 0.6707, 0.7819], ["N", 0.0879, 0.3904, 0.8256], ["O", 0.9685, 0.3101, 0.7383], ["O", 0.9436, 0.5032, 0.7486], ["O", 0.2956, 0.6285, 0.7108], ["O", 0.559, 0.8379, 0.5268], ["Al", 0.6422, 0.248, 0.69], ["N", 0.3482, 0.666, 0.9022], ["Al", 0.0943, 0.0314, 0.7599], ["O", 0.6001, 0.7294, 0.617], ["O", 0.7288, 0.5131, 0.7285], ["O", 0.2686, 0.5657, 0.6251], ["Al", 0.4352, 0.6061, 0.8115]]}, "definitions": "The barrier for holes is the channel's valence edge less the insulator's, and that for electrons is the insulator's conduction edge less the channel's. By our own rule, the glass's valence edge passes over one filled level for every 20 anions, which in oxides usually puts it 0.2 to 0.7 eV under the highest, and with nitrogen can put it further. Its conduction edge passes over up to as many empty levels that are spread over fewer than ten atoms.", "run_times": ["r²SCAN and HSE06 on the channel's crystal in our DFT code (8 atoms): 52 s on 16 vCPUs (AMD EPYC).", "melt, quench and vibrations of the glass with PET-MAD, 6 runs (125 atoms): 2,751 to 3,594 s each on 4 vCPUs (AMD EPYC).", "r²SCAN relaxation of the glass in our DFT code, 6 runs (125 atoms): 115 to 671 s each on 16 vCPUs (AMD EPYC, Intel Xeon).", "levels of the glass in our DFT code, once with HSE06 and twice with dielectric-dependent PBE0, 6 runs (125 atoms): 242 to 431 s each on 16 vCPUs (AMD EPYC, Intel Xeon).", "melt and quench of the insulator on the channel with PET-MAD, 10 runs (288 atoms): 669 to 1,565 s each on 16 vCPUs (AMD EPYC, Intel Xeon).", "r²SCAN relaxation of the stack in our DFT code, 10 runs (288 atoms): 308 to 745 s each on 16 vCPUs (AMD EPYC, Intel Xeon)."]}